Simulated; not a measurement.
{"material": "amorphous Hf₅₃Al₁₉Nb₁₇Zr₁₁ oxide", "family": "optical oxide films and glasses", "design": {"base": "Hf", "second": "Al", "second_percent": 19, "third": "Nb", "third_percent": 17, "fourth": "Zr", "fourth_percent": 11}, "nominal_atomic_percent": {"Al": 6.35, "Hf": 17.73, "Nb": 5.69, "O": 66.56, "Zr": 3.68}, "method": "One cell of this glass, which learned potentials quenched from the melt and DFT then relaxed. One cell's values scatter about the glass's. Springs kept the hot anions from pairing. So fast a quench leaves more disorder than a real glass has, and the composition may really crystallise or unmix. VASP then calculated the cells in r²SCAN+rVV10 at one k-point, without spin. A cell counts as relaxed if no force is over 0.15 eV/Å. A learned potential proposes how the ions follow a strain or a field, and directions in which it slides are pinned. That can leave one cell's modulus a fifth too high. The moduli are Voigt's averages, an upper bound. Neighbours are counted within 1.32 times the cation's usual distance to its three nearest anions, and their means are over the cations. The mean bond length averages each kind of bond's median. The formation energy is from the elements' crystals and molecules, whose runs had their own cutoff and k-meshes, with no correction. The electrons' responses are plain r²SCAN's. The spectrum is of independent electrons on a finer mesh, with the empty bands raised by HSE06's shift. Tauc's line is fitted where α is 30,000 to 200,000 per cm, and no gap is given where it ends well below the cells' lowest transitions. The index is at 633 nm, from ε∞ in a finite field, with that spectrum's dispersion.", "check_against_measurements": {"summary": "Against measurements on dense films and bulk glasses of oxides and oxynitrides, this method's mean error, and its root-mean-square error in a change, were: density 1% low and 5% (45 cases); Young's modulus 18% low and 21% (29 cases); index 1% high and 3% (34 cases); dielectric constant κ 3% low and 37% (76 cases); Tauc gap 13% low and 23% (31 cases, and 1 with no value). Over amorphous materials of all sorts, they were 1% high and 2% for 50 bond lengths, and 1% high and 13% for 53 coordination numbers. No formation energy or thermal conductivity was compared.", "properties": {"density": {"bar": "met", "least_change_taken_as_resolved": "12%"}, "Young's modulus": {"bar": "missed, with an error in a change of 21% (23% among films), against a bar of 11% and 64% for predicting no change", "least_change_taken_as_resolved": "26%"}, "refractive index": {"bar": "missed, with an error in a change of 4.1% among films, against a bar of 3.5% and 19% for predicting no change", "least_change_taken_as_resolved": "7%"}, "dielectric constant κ": {"bar": "missed, with an error in a change of 37% (45% among films), against a bar of 15% and 90% for predicting no change", "least_change_taken_as_resolved": "57%"}, "Tauc gap": {"bar": "missed, with an error in a change of 23%, against a bar of 9% and 39% for predicting no change", "least_change_taken_as_resolved": "26%"}, "mean bond length": {"bar": "missed, with an error in a change of 2.7% among films, against a bar of 2% and 22% for predicting no change", "least_change_taken_as_resolved": "4%"}, "mean coordination number": {"bar": "missed, with an error in a change of 13% (15% among films), against a bar of 10% and 69% for predicting no change", "least_change_taken_as_resolved": "17%"}}}, "atoms_in_the_cell": {"Al": 6, "Hf": 18, "Nb": 6, "O": 66, "Zr": 3}, "density_g_per_cm3": 7.382, "youngs_modulus_gpa": 156.672, "mean_coordination": 6.182, "mean_bond_length_angstrom": 2.056, "formation_energy_ev_per_atom": -3.462, "bulk_modulus_gpa": 130.452, "shear_modulus_gpa": 60.266, "failures": [], "structure_from_the_learned_potential": {"cubic_cell_side_angstrom": 10.599, "positions_angstrom": {"Al": [[4.564, 9.109, 0.781], [2.496, 3.369, 1.185], [10.272, 10.471, 0.1], [1.53, 9.362, 1.661], [1.159, 4.382, 3.767], [3.226, 6.294, 1.982]], "Hf": [[8.789, 5.027, 4.537], [3.97, 6.301, 5.229], [0.102, 3.014, 9.616], [3.749, 9.235, 7.82], [6.052, 9.889, 5.72], [8.946, 5.441, 8.426], [5.441, 3.235, 5.697], [8.05, 8.169, 0.073], [2.897, 5.964, 8.82], [1.141, 4.144, 6.659], [6.312, 6.708, 7.449], [0.861, 7.214, 3.976], [0.326, 6.175, 0.908], [2.067, 9.777, 5.286], [0.628, 1.487, 3.402], [0.007, 0.705, 7.253], [5.889, 4.957, 10.242], [9.228, 7.892, 6.3]], "Nb": [[8.192, 1.744, 4.8], [5.459, 3.462, 2.613], [6.283, 6.756, 2.465], [4.268, 0.561, 2.839], [3.175, 2.69, 8.706], [5.806, 0.201, 9.63]], "O": [[4.053, 4.169, 9.571], [7.271, 1.24, 9.907], [6.267, 9.092, 10.452], [7.286, 8.324, 2.277], [3.986, 2.605, 1.732], [0.548, 0.553, 5.276], [9.608, 7.578, 1.315], [6.426, 1.328, 5.767], [4.025, 2.838, 7.063], [2.707, 5.469, 6.716], [9.225, 7.429, 4.258], [0.456, 9.148, 3.206], [9.771, 9.528, 7.356], [4.842, 4.475, 4.175], [2.543, 5.652, 3.669], [1.38, 6.837, 9.886], [4.759, 2.097, 4.0], [0.008, 5.476, 2.844], [9.225, 0.928, 3.21], [0.661, 0.462, 1.615], [1.692, 4.342, 8.718], [9.618, 3.164, 4.171], [5.424, 7.097, 4.059], [9.949, 3.797, 7.754], [1.459, 2.197, 7.722], [4.523, 7.51, 1.519], [3.902, 10.245, 6.056], [0.25, 5.407, 5.248], [6.982, 6.368, 0.567], [2.331, 5.114, 0.96], [1.767, 7.46, 1.958], [3.982, 9.519, 9.761], [2.514, 7.718, 7.939], [7.045, 4.729, 8.663], [2.759, 7.957, 4.62], [4.763, 7.82, 6.629], [5.783, 10.157, 7.859], [5.353, 0.297, 1.209], [9.008, 1.558, 6.413], [1.904, 2.493, 10.4], [7.213, 8.323, 6.379], [1.362, 3.139, 2.487], [4.335, 1.442, 9.399], [4.872, 5.191, 1.751], [4.923, 6.499, 9.054], [10.269, 1.037, 9.299], [9.91, 4.969, 10.174], [9.53, 2.615, 0.652], [5.232, 9.992, 3.822], [1.158, 9.409, 10.5], [8.674, 10.265, 1.12], [7.83, 7.2, 8.823], [7.433, 3.593, 5.296], [5.41, 5.244, 6.416], [6.494, 3.379, 0.841], [7.887, 10.148, 4.646], [2.499, 0.538, 3.721], [8.27, 5.919, 6.399], [1.578, 3.163, 5.011], [10.273, 6.873, 7.799], [1.771, 10.029, 7.506], [0.575, 8.311, 5.669], [7.034, 2.286, 2.998], [3.234, 9.783, 1.79], [7.365, 5.318, 3.115], [9.509, 9.073, 9.716]], "Zr": [[8.953, 9.347, 3.06], [7.951, 1.734, 1.22], [0.676, 8.48, 8.706]]}}, "structure_relaxed_by_dft": {"cubic_cell_side_angstrom": 10.578, "positions_angstrom": {"Al": [[4.57, 9.112, 0.782], [2.5, 3.361, 1.179], [10.253, 10.436, 0.092], [1.531, 9.347, 1.656], [1.154, 4.366, 3.755], [3.217, 6.285, 1.974]], "Hf": [[8.763, 5.0, 4.515], [3.966, 6.293, 5.23], [0.104, 3.007, 9.596], [3.733, 9.236, 7.801], [6.026, 9.846, 5.697], [8.93, 5.409, 8.391], [5.426, 3.226, 5.699], [8.037, 8.146, 0.075], [2.89, 5.945, 8.83], [1.157, 4.138, 6.641], [6.301, 6.696, 7.441], [0.867, 7.188, 3.975], [0.313, 6.167, 0.906], [2.052, 9.76, 5.257], [0.613, 1.493, 3.397], [10.57, 0.709, 7.233], [5.882, 4.945, 10.224], [9.208, 7.869, 6.288]], "Nb": [[8.158, 1.72, 4.799], [5.469, 3.484, 2.628], [6.257, 6.756, 2.47], [4.25, 0.588, 2.819], [3.158, 2.672, 8.694], [5.817, 0.193, 9.592]], "O": [[4.045, 4.146, 9.572], [7.264, 1.251, 9.879], [6.263, 9.072, 10.442], [7.268, 8.32, 2.277], [3.993, 2.613, 1.732], [0.523, 0.549, 5.256], [9.598, 7.591, 1.34], [6.392, 1.317, 5.766], [3.963, 2.885, 7.032], [2.698, 5.49, 6.713], [9.209, 7.402, 4.241], [0.49, 9.133, 3.227], [9.746, 9.507, 7.338], [4.817, 4.491, 4.183], [2.537, 5.641, 3.653], [1.356, 6.811, 9.863], [4.768, 2.122, 3.992], [0.004, 5.455, 2.83], [9.201, 0.92, 3.201], [0.644, 0.445, 1.611], [1.688, 4.324, 8.701], [9.598, 3.147, 4.151], [5.437, 7.114, 4.082], [9.946, 3.776, 7.732], [1.45, 2.183, 7.711], [4.515, 7.512, 1.534], [3.893, 10.226, 6.024], [0.25, 5.383, 5.231], [6.977, 6.353, 0.578], [2.328, 5.107, 0.939], [1.757, 7.443, 1.95], [3.987, 9.505, 9.742], [2.528, 7.708, 7.955], [7.025, 4.714, 8.641], [2.761, 7.937, 4.613], [4.754, 7.817, 6.618], [5.787, 10.111, 7.828], [5.344, 0.308, 1.196], [8.974, 1.578, 6.418], [1.901, 2.476, 10.384], [7.202, 8.292, 6.362], [1.359, 3.138, 2.471], [4.33, 1.407, 9.33], [4.855, 5.2, 1.752], [4.915, 6.484, 9.052], [10.247, 1.027, 9.283], [9.89, 4.959, 10.15], [9.521, 2.613, 0.666], [5.223, 9.999, 3.799], [1.162, 9.373, 10.473], [8.658, 10.236, 1.108], [7.821, 7.171, 8.807], [7.412, 3.583, 5.286], [5.402, 5.234, 6.414], [6.485, 3.383, 0.848], [7.861, 10.13, 4.634], [2.492, 0.556, 3.706], [8.258, 5.895, 6.38], [1.569, 3.14, 4.992], [10.255, 6.841, 7.778], [1.762, 10.011, 7.465], [0.577, 8.28, 5.67], [7.029, 2.294, 3.004], [3.231, 9.772, 1.783], [7.308, 5.268, 3.108], [9.494, 9.037, 9.691]], "Zr": [[8.949, 9.318, 3.047], [7.938, 1.732, 1.228], [0.677, 8.458, 8.67]]}}, "run_times": ["melt and quench on the learned potential PET-MAD-S 1.6 (with VASP's single points, to correct its pressure), 6 runs (99 to 102 atoms): 5,759 to 7,517 s each on 4 vCPUs (AMD EPYC).", "r²SCAN+rVV10 relaxation in VASP, 6 runs (99 to 102 atoms): 365 to 581 s each on 16 vCPUs (AMD EPYC, Intel Xeon).", "r²SCAN response to a field in VASP, 4 runs (99 to 102 atoms): 1,150 to 2,118 s each on 16 vCPUs (AMD EPYC, Intel Xeon).", "r²SCAN+rVV10 force constants in VASP, 4 runs (99 to 102 atoms): 498 to 808 s each on 16 vCPUs (AMD EPYC, Intel Xeon).", "r²SCAN+rVV10 elastic constants in VASP, 6 runs (99 to 102 atoms): 853 to 1,194 s each on 16 vCPUs (AMD EPYC, Intel Xeon).", "HSE06 levels in VASP, 4 runs (99 to 102 atoms): 203 to 302 s each on 16 vCPUs (AMD EPYC, Intel Xeon).", "r²SCAN optical spectrum in VASP, 4 runs (99 to 102 atoms): 510 to 1,114 s each on 16 vCPUs (AMD EPYC, Intel Xeon)."]}